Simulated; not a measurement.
{"material": "Ho on ZnSe(001)", "family": "semiconductors under one contact", "design": {"semiconductor": "ZnSe", "face": "(001)", "contact": "Ho"}, "name": "Ho on ZnSe(001)", "semiconductor": "ZnSe", "semiconductor_face": "(001)", "contact": "Ho", "contact_structure": "hcp", "contact_space_group": "P6_3/mmc", "spin": "none, so any magnetic order is left out", "terminating_element": null, "segregated_element": null, "method": "Periodic cells of alternating semiconductor and contact, each with two interfaces and its own orientation of the contact, which takes the strain. The learned potential PET-MAD chose each cell's endings and arrangement. Our DFT code then relaxed all but the semiconductor's middle in r²SCAN (PAW, 480 eV). A barrier joins r²SCAN's Fermi level to the bulk's HSE06 band edges through the electrostatic potential in that middle, with spin–orbit coupling in the valence edge. It and the interface energy are means of the cell's two interfaces. The interface energy is against the bulk semiconductor and the strained contact, whose strain energy is the learned potential's, at the chemical potentials given, and against the pure element for any added atoms. A relaxation has settled once its forces are under 0.12 eV/Å and the next step promises under 0.03 eV, or once they are under 0.35 eV/Å and two steps have gained under 0.03 eV.", "check_against_measurements": {"summary": "The calculated electron barriers were compared with 84 published values, for cleanly laid metals and a few silicides on 16 semiconductors, and their difference between two semiconductors under one contact was 0.42 eV off (root mean square), or 0.38 eV without two partly finished cases. Diamond, SiC, GaN and ZnO were then set aside, as their barriers had been 0.6 to 1.2 eV off in separate checks of changing the contact, and on the other eleven it was 0.30 eV off, against 0.58 eV for predicting none, with barriers that were 0.16 eV too low on average, and nearly 0.4 eV on ZnS, ZnTe and CdTe. The difference between two contacts on one III–V crystal was worse than predicting none, and so was that between two nitrides or other such compounds on Si or Ge. On Ge, counting a later comparison, six of the seven contacts that were calculated under 0.35 eV measure 0.49 to 0.60. The ordered alloys, InAs, GaSb, AlSb, AlP, BP, BAs, BeTe, CdSe, the polar faces of CdS, compound contacts on any of these but Si and Ge, hole barriers, interface energies and the effect of changing the face are unchecked.", "properties": {"electron barrier": {"bar": "missed, with an error in a change of 0.42 eV, against a bar of 0.40 and 1.50 for predicting no change, once two partly finished cases are counted", "least_change_taken_as_resolved": "0.45 eV"}}, "failed": {"a barrier's change between two contacts on one III–V crystal": "an error in a change of 0.22 eV, against a bar of 0.40 and 0.17 for predicting no change", "a barrier's change between two nitrides or other such compounds on Si or Ge": "an error in a change of 0.36 eV, against a bar of 0.40 and 0.26 for predicting no change"}}, "known_limit": "Where our DFT code holds a lanthanide's 4f shell in the core, it uses pslibrary's PAW files with an added f projector. That projector was set by agreement with VASP, so a repeat in VASP isn't wholly independent.", "notes": ["the 4f electrons of Ho are held in the core, as for a trivalent atom", "every interface is clean and at 0 K; the search lets the outer 3 to 4 Å of each crystal mix, which for a reactive metal can take up most or all of the contact, as that may be only 11 Å thick", "the search is short and can miss the lowest arrangement, and the barriers have no image lowering or band bending", "the k-mesh is shifted to leave out the zone's centre, so states at a band's very edge aren't sampled; a negative barrier means that the Fermi level lies in the band, and its size is rough", "VASP supplied the band edges' small steps from the k-mesh to the true extrema, and the spin–orbit shift", "the learned potential was given Y in place of Ho"], "caution": "Some of these results are doubtful; see the notes after them.", "electron_barrier_eV": 0.09, "hole_barrier_eV": 2.2, "hse06_band_gap_eV": 2.29, "interface_energy_J_per_m2": -2.89, "values_are": "means over the cells", "cells_without_a_result": 0, "barrier_standard_error_eV": 0.19, "barrier_standard_error_is": "from the difference between a cell's two interfaces", "chemical_potentials_against_the_elements_eV": {"Zn": -0.85, "Se": -0.85, "Ho": 0.0}, "cells": [{"contact_face": "(10-10)", "contact_strains_percent": [4.7, 1.9], "area_angstrom2": 64.2, "formula": "Ho25Se38Zn31", "electron_barrier_eV": -0.01, "hole_barrier_eV": 2.3, "interface_energy_J_per_m2": -2.92, "rough_electron_barriers_at_the_semiconductors_upper_and_lower_faces_from_the_field_in_its_middle_eV": [0.19, -0.2], "k_mesh": [6, 2, 1], "largest_force_eV_per_angstrom": 0.092, "relaxation_settled": true, "thickest_mixed_layer_angstrom": 4.4, "contact_atoms": 25, "contact_atoms_over_3.6_angstrom_from_the_semiconductors": 6, "structure_from_the_learned_potential": {"lattice_angstrom": [[4.007, 4.007, 0.0], [-8.015, 8.015, 0.0], [-5.781, 2.275, 36.414]], "species": ["Ho", "Ho", "Ho", "Ho", "Ho", "Ho", "Se", "Se", "Se", "Se", "Se", "Zn", "Zn", "Ho", "Ho", "Zn", "Zn", "Ho", "Ho", "Se", "Se", "Se", "Se", "Zn", "Zn", "Zn", "Zn", "Se", "Se", "Se", "Se", "Zn", "Zn", "Zn", "Zn", "Se", "Se", "Se", "Se", "Zn", "Zn", "Zn", "Zn", "Se", "Se", "Se", "Se", "Zn", "Zn", "Zn", "Zn", "Se", "Se", "Se", "Se", "Zn", "Zn", "Zn", "Zn", "Se", "Se", "Se", "Se", "Zn", "Zn", "Zn", "Zn", "Se", "Se", "Se", "Se", "Ho", "Zn", "Ho", "Zn", "Se", "Ho", "Se", "Se", "Zn", "Se", "Se", "Ho", "Ho", "Ho", "Ho", "Ho", "Ho", "Ho", "Ho", "Ho", "Ho", "Ho", "Ho"], "cartesian_positions_angstrom": [[0.193, 1.781, -16.065], [-5.058, 7.056, -15.946], [-2.482, 4.459, -15.902], [-4.439, 10.435, -14.441], [0.949, 5.06, -14.223], [-1.782, 7.789, -14.275], [-6.519, 8.495, -14.02], [-1.053, 3.056, -13.925], [-3.78, 5.776, -13.675], [-3.128, 9.153, -12.112], [-0.524, 6.512, -11.996], [1.619, 2.483, -11.946], [3.321, 4.524, -11.915], [-5.453, 7.446, -11.709], [-2.208, 4.148, -11.641], [0.915, 4.646, -11.063], [-3.069, 6.514, -10.098], [-4.103, 10.095, -9.653], [0.054, 2.006, -9.477], [-6.0, 7.998, -8.736], [-1.972, 3.979, -8.698], [2.078, 4.009, -8.541], [-2.089, 8.226, -8.557], [-4.009, 4.01, -7.232], [-0.103, 4.163, -7.095], [-3.925, 7.898, -7.049], [-8.019, 7.986, -6.901], [0.019, 2.068, -5.731], [-0.001, 6.088, -5.702], [-4.013, 5.941, -5.691], [-4.015, 9.948, -5.672], [-6.011, 6.011, -4.25], [2.004, 2.004, -4.25], [-2.004, 2.004, -4.25], [-2.004, 6.011, -4.25], [-6.011, 8.014, -2.834], [2.004, 4.007, -2.834], [-2.004, 4.007, -2.834], [-2.004, 8.014, -2.834], [0.0, 8.014, -1.417], [-4.007, 8.014, -1.417], [4.007, 4.007, -1.417], [0.0, 4.007, -1.417], [-4.007, 6.011, 0.0], [-4.007, 10.018, 0.0], [0.0, 2.004, 0.0], [0.0, 6.011, 0.0], [-2.004, 2.004, 1.417], [-2.004, 6.011, 1.417], [-2.004, 10.018, 1.417], [2.004, 2.004, 1.417], [-2.004, 4.007, 2.834], [-2.004, 8.014, 2.834], [-6.011, 8.014, 2.834], [2.004, 4.007, 2.834], [4.007, 4.007, 4.25], [0.0, 4.007, 4.25], [0.0, 8.014, 4.25], [-4.007, 8.014, 4.25], [-0.073, 1.974, 5.626], [-0.015, 6.03, 5.676], [-3.937, 6.031, 5.696], [-3.997, 10.014, 5.74], [-6.133, 9.965, 6.97], [-2.035, 2.077, 7.066], [-5.896, 6.096, 7.077], [-1.945, 6.08, 7.175], [1.865, 3.957, 8.353], [-2.009, 8.16, 8.563], [-1.874, 3.987, 8.593], [-6.049, 8.007, 8.8], [-4.324, 10.337, 9.642], [-3.938, 4.644, 9.887], [0.204, 3.891, 10.618], [-2.558, 6.472, 10.7], [-0.212, 6.59, 11.534], [-5.228, 7.26, 11.599], [2.934, 4.286, 11.686], [-3.084, 9.177, 11.834], [1.246, 1.535, 12.542], [-0.728, 3.381, 13.312], [-3.592, 5.961, 13.493], [1.266, 5.381, 13.915], [-1.561, 7.977, 13.957], [-4.25, 10.702, 14.034], [-2.149, 4.647, 15.468], [0.532, 2.008, 15.528], [-5.017, 7.422, 15.454], [-0.172, 6.672, 17.271], [-2.929, 9.38, 17.269], [2.482, 4.041, 17.29], [-3.562, 6.034, 18.579], [-6.218, 8.694, 18.718], [-0.86, 3.356, 18.676]]}, "structure_relaxed_in_r2scan": {"lattice_angstrom": [[4.007, 4.007, 0.0], [-8.015, 8.015, 0.0], [-5.751, 2.283, 36.156]], "species": ["Ho", "Ho", "Ho", "Ho", "Ho", "Ho", "Se", "Se", "Se", "Se", "Se", "Zn", "Zn", "Ho", "Ho", "Zn", "Zn", "Ho", "Ho", "Se", "Se", "Se", "Se", "Zn", "Zn", "Zn", "Zn", "Se", "Se", "Se", "Se", "Zn", "Zn", "Zn", "Zn", "Se", "Se", "Se", "Se", "Zn", "Zn", "Zn", "Zn", "Se", "Se", "Se", "Se", "Zn", "Zn", "Zn", "Zn", "Se", "Se", "Se", "Se", "Zn", "Zn", "Zn", "Zn", "Se", "Se", "Se", "Se", "Zn", "Zn", "Zn", "Zn", "Se", "Se", "Se", "Se", "Ho", "Zn", "Ho", "Zn", "Se", "Ho", "Se", "Se", "Zn", "Se", "Se", "Ho", "Ho", "Ho", "Ho", "Ho", "Ho", "Ho", "Ho", "Ho", "Ho", "Ho", "Ho"], "cartesian_positions_angstrom": [[0.169, 1.797, -16.038], [-5.085, 7.064, -15.903], [-2.514, 4.472, -15.852], [-4.465, 10.466, -14.519], [0.896, 5.084, -14.34], [-1.814, 7.778, -14.269], [-6.514, 8.524, -13.954], [-1.089, 3.062, -13.874], [-3.827, 5.776, -13.619], [-3.197, 9.183, -12.125], [-0.556, 6.497, -12.001], [1.659, 2.451, -11.89], [3.316, 4.444, -11.876], [-5.486, 7.438, -11.678], [-2.218, 4.128, -11.61], [0.945, 4.692, -11.03], [-3.044, 6.524, -10.074], [-4.095, 10.062, -9.637], [-0.006, 1.958, -9.525], [-6.026, 7.997, -8.68], [-1.926, 4.0, -8.666], [2.088, 3.969, -8.512], [-2.088, 8.233, -8.526], [-3.979, 4.015, -7.266], [-0.022, 4.156, -7.11], [-3.981, 7.902, -7.071], [-7.999, 7.978, -6.92], [0.014, 2.06, -5.695], [0.002, 6.087, -5.686], [-4.007, 5.945, -5.672], [-4.012, 9.949, -5.637], [-6.011, 6.011, -4.25], [2.004, 2.004, -4.25], [-2.004, 2.004, -4.25], [-2.004, 6.011, -4.25], [-6.011, 8.014, -2.834], [2.004, 4.007, -2.834], [-2.004, 4.007, -2.834], [-2.004, 8.014, -2.834], [0.0, 8.014, -1.417], [-4.007, 8.014, -1.417], [4.007, 4.007, -1.417], [0.0, 4.007, -1.417], [-4.007, 6.011, 0.0], [-4.007, 10.018, 0.0], [0.0, 2.004, 0.0], [0.0, 6.011, 0.0], [-2.004, 2.004, 1.417], [-2.004, 6.011, 1.417], [-2.004, 10.018, 1.417], [2.004, 2.004, 1.417], [-2.004, 4.007, 2.834], [-2.004, 8.014, 2.834], [-6.011, 8.014, 2.834], [2.004, 4.007, 2.834], [4.007, 4.007, 4.25], [0.0, 4.007, 4.25], [0.0, 8.014, 4.25], [-4.007, 8.014, 4.25], [-0.049, 1.975, 5.62], [-0.0, 6.025, 5.659], [-3.945, 6.026, 5.685], [-3.999, 10.005, 5.717], [-6.12, 9.88, 7.018], [-2.014, 2.083, 7.079], [-5.906, 6.084, 7.124], [-1.938, 6.084, 7.184], [1.869, 3.946, 8.29], [-2.026, 8.125, 8.558], [-1.872, 4.002, 8.579], [-6.108, 7.972, 8.795], [-4.473, 10.358, 9.786], [-3.972, 4.59, 9.869], [0.257, 4.028, 10.58], [-2.584, 6.399, 10.737], [-0.247, 6.63, 11.534], [-5.258, 7.293, 11.616], [2.942, 4.313, 11.737], [-3.085, 9.178, 11.838], [1.225, 1.627, 12.338], [-0.674, 3.428, 13.191], [-3.578, 5.982, 13.416], [1.256, 5.438, 13.945], [-1.596, 8.05, 14.025], [-4.235, 10.706, 14.036], [-2.131, 4.687, 15.382], [0.548, 2.03, 15.432], [-5.023, 7.453, 15.377], [-0.164, 6.7, 17.162], [-2.938, 9.399, 17.156], [2.478, 4.072, 17.174], [-3.568, 6.067, 18.389], [-6.217, 8.716, 18.525], [-0.839, 3.365, 18.474]]}}, {"contact_face": "(10-10)", "contact_strains_percent": [1.9, -5.7], "area_angstrom2": 96.3, "formula": "Ho45Se55Zn48", "electron_barrier_eV": 0.3, "hole_barrier_eV": 1.99, "interface_energy_J_per_m2": -3.01, "rough_electron_barriers_at_the_semiconductors_upper_and_lower_faces_from_the_field_in_its_middle_eV": [-0.12, 0.72], "k_mesh": [6, 2, 1], "largest_force_eV_per_angstrom": 0.066, "relaxation_settled": true, "thickest_mixed_layer_angstrom": 7.4, "contact_atoms": 45, "contact_atoms_over_3.6_angstrom_from_the_semiconductors": 6, "structure_from_the_learned_potential": {"lattice_angstrom": [[4.007, 4.007, 0.0], [-12.022, 12.022, 0.0], [-7.964, 5.438, 38.312]], "species": ["Ho", "Ho", "Ho", "Ho", "Ho", "Zn", "Ho", "Ho", "Ho", "Ho", "Se", "Se", "Zn", "Zn", "Ho", "Zn", "Zn", "Se", "Se", "Se", "Se", "Ho", "Zn", "Ho", "Ho", "Ho", "Ho", "Ho", "Se", "Se", "Se", "Se", "Se", "Se", "Zn", "Zn", "Zn", "Zn", "Zn", "Zn", "Se", "Se", "Se", "Se", "Se", "Se", "Zn", "Zn", "Zn", "Zn", "Zn", "Zn", "Se", "Se", "Se", "Se", "Se", "Se", "Zn", "Zn", "Zn", "Zn", "Zn", "Zn", "Se", "Se", "Se", "Se", "Se", "Se", "Zn", "Zn", "Zn", "Zn", "Zn", "Zn", "Se", "Se", "Se", "Se", "Se", "Se", "Zn", "Zn", "Zn", "Zn", "Zn", "Zn", "Se", "Se", "Se", "Se", "Se", "Se", "Zn", "Zn", "Zn", "Zn", "Zn", "Zn", "Se", "Se", "Se", "Se", "Se", "Se", "Ho", "Ho", "Ho", "Ho", "Ho", "Se", "Se", "Zn", "Zn", "Se", "Zn", "Ho", "Zn", "Zn", "Ho", "Ho", "Ho", "Ho", "Ho", "Se", "Se", "Ho", "Se", "Se", "Zn", "Ho", "Ho", "Ho", "Ho", "Ho", "Ho", "Ho", "Ho", "Ho", "Ho", "Ho", "Ho", "Ho", "Ho", "Ho", "Ho", "Ho"], "cartesian_positions_angstrom": [[-7.792, 15.282, -16.432], [1.361, 4.966, -16.541], [-3.374, 9.884, -15.863], [-0.884, 7.52, -15.632], [-5.865, 12.433, -15.502], [0.667, 2.122, -15.448], [-4.164, 6.656, -14.159], [-6.727, 9.088, -14.23], [-1.348, 4.081, -14.153], [-9.2, 12.189, -14.078], [0.739, 6.077, -13.883], [-7.195, 14.238, -13.743], [-4.228, 10.563, -13.376], [-2.201, 8.759, -13.32], [2.362, 3.76, -13.481], [0.457, 1.671, -12.866], [-3.938, 4.249, -12.21], [-4.073, 8.007, -11.453], [-7.969, 8.047, -11.392], [0.044, 3.929, -11.481], [-8.024, 11.682, -11.472], [-1.924, 6.085, -10.765], [-8.062, 15.939, -11.13], [-5.987, 6.025, -10.564], [-6.103, 13.871, -10.622], [-2.091, 2.098, -10.703], [-5.975, 9.989, -10.428], [-9.969, 13.927, -10.286], [-1.966, 7.994, -8.591], [-2.021, 4.098, -8.632], [-5.991, 7.98, -8.441], [-6.026, 11.996, -8.448], [-10.05, 11.818, -8.458], [2.002, 4.142, -8.534], [-3.977, 4.019, -7.133], [-3.94, 7.993, -7.083], [-0.051, 4.056, -7.134], [-8.04, 12.005, -7.031], [-8.007, 7.999, -7.034], [3.958, 4.028, -7.045], [-8.01, 10.002, -5.646], [-8.032, 14.029, -5.66], [-3.998, 5.997, -5.678], [-4.0, 9.993, -5.666], [-0.0, 2.047, -5.689], [-0.002, 6.034, -5.691], [-2.004, 10.018, -4.25], [-6.011, 10.018, -4.25], [2.004, 6.011, -4.25], [-2.004, 6.011, -4.25], [-6.011, 14.025, -4.25], [2.004, 2.004, -4.25], [-6.011, 8.014, -2.834], [-6.011, 12.022, -2.834], [-2.004, 4.007, -2.834], [-2.004, 8.014, -2.834], [-10.018, 12.022, -2.834], [2.004, 4.007, -2.834], [0.0, 8.014, -1.417], [-4.007, 8.014, -1.417], [4.007, 4.007, -1.417], [0.0, 4.007, -1.417], [-4.007, 12.022, -1.417], [-8.014, 12.022, -1.417], [-4.007, 6.011, 0.0], [-4.007, 10.018, 0.0], [0.0, 2.004, 0.0], [0.0, 6.011, 0.0], [-8.014, 10.018, 0.0], [-8.014, 14.025, 0.0], [2.004, 6.011, 1.417], [-2.004, 6.011, 1.417], [-6.011, 14.025, 1.417], [2.004, 2.004, 1.417], [-2.004, 10.018, 1.417], [-6.011, 10.018, 1.417], [-2.004, 4.007, 2.834], [-2.004, 8.014, 2.834], [-10.018, 12.022, 2.834], [2.004, 4.007, 2.834], [-6.011, 8.014, 2.834], [-6.011, 12.022, 2.834], [4.007, 4.007, 4.25], [0.0, 4.007, 4.25], [-4.007, 12.022, 4.25], [-8.014, 12.022, 4.25], [0.0, 8.014, 4.25], [-4.007, 8.014, 4.25], [-0.01, 1.973, 5.759], [0.064, 6.012, 5.699], [-8.152, 10.019, 5.688], [-8.131, 14.003, 5.703], [-3.878, 6.028, 5.62], [-3.945, 10.032, 5.68], [-6.056, 9.903, 6.816], [-10.071, 13.939, 7.237], [-6.214, 14.072, 7.106], [-2.0, 1.966, 7.205], [-5.815, 5.988, 6.963], [-1.919, 6.039, 7.092], [1.963, 3.928, 8.699], [-9.952, 11.873, 8.762], [-2.066, 4.082, 8.547], [-5.948, 8.042, 8.435], [-1.973, 8.101, 8.484], [-6.022, 11.921, 8.561], [-3.902, 9.983, 9.4], [-7.961, 9.824, 9.513], [-12.061, 12.037, 10.753], [-0.131, 4.157, 10.656], [-4.083, 4.346, 10.595], [1.744, 6.286, 11.572], [-1.893, 6.216, 11.749], [-3.896, 7.989, 11.853], [-5.79, 9.566, 11.607], [-7.868, 7.825, 11.584], [-10.185, 15.806, 13.113], [-6.75, 12.43, 11.422], [-1.922, 10.107, 11.949], [-9.705, 13.261, 12.682], [-0.423, 2.119, 13.78], [-0.14, 6.106, 14.016], [-4.188, 6.372, 14.4], [-8.037, 9.994, 13.368], [-4.194, 10.183, 14.078], [-2.297, 4.174, 14.878], [-6.271, 12.195, 14.247], [-7.35, 14.951, 13.937], [-6.372, 8.364, 15.241], [-2.148, 8.336, 15.304], [-0.894, 5.359, 16.919], [-9.086, 9.061, 16.679], [-11.47, 11.521, 17.564], [-1.564, 2.282, 17.225], [-3.959, 4.196, 17.332], [-6.511, 6.415, 17.33], [-8.769, 12.549, 15.71], [-10.524, 15.476, 16.092], [-7.912, 11.966, 18.982], [-10.214, 14.248, 19.386], [-0.551, 4.7, 19.568], [-2.891, 7.164, 18.785], [-5.687, 9.572, 18.067], [-10.785, 10.886, 20.897], [-13.339, 13.363, 20.69], [-3.866, 3.929, 20.955], [-5.743, 6.66, 20.503], [-8.493, 8.352, 19.942]]}, "structure_relaxed_in_r2scan": {"lattice_angstrom": [[4.007, 4.007, 0.0], [-12.022, 12.022, 0.0], [-8.171, 5.512, 37.965]], "species": ["Ho", "Ho", "Ho", "Ho", "Ho", "Zn", "Ho", "Ho", "Ho", "Ho", "Se", "Se", "Zn", "Zn", "Ho", "Zn", "Zn", "Se", "Se", "Se", "Se", "Ho", "Zn", "Ho", "Ho", "Ho", "Ho", "Ho", "Se", "Se", "Se", "Se", "Se", "Se", "Zn", "Zn", "Zn", "Zn", "Zn", "Zn", "Se", "Se", "Se", "Se", "Se", "Se", "Zn", "Zn", "Zn", "Zn", "Zn", "Zn", "Se", "Se", "Se", "Se", "Se", "Se", "Zn", "Zn", "Zn", "Zn", "Zn", "Zn", "Se", "Se", "Se", "Se", "Se", "Se", "Zn", "Zn", "Zn", "Zn", "Zn", "Zn", "Se", "Se", "Se", "Se", "Se", "Se", "Zn", "Zn", "Zn", "Zn", "Zn", "Zn", "Se", "Se", "Se", "Se", "Se", "Se", "Zn", "Zn", "Zn", "Zn", "Zn", "Zn", "Se", "Se", "Se", "Se", "Se", "Se", "Ho", "Ho", "Ho", "Ho", "Ho", "Se", "Se", "Zn", "Zn", "Se", "Zn", "Ho", "Zn", "Zn", "Ho", "Ho", "Ho", "Ho", "Ho", "Se", "Se", "Ho", "Se", "Se", "Zn", "Ho", "Ho", "Ho", "Ho", "Ho", "Ho", "Ho", "Ho", "Ho", "Ho", "Ho", "Ho", "Ho", "Ho", "Ho", "Ho", "Ho"], "cartesian_positions_angstrom": [[-7.59, 15.072, -16.41], [1.669, 4.97, -16.353], [-3.356, 9.744, -15.816], [-0.786, 7.459, -15.526], [-5.83, 12.242, -15.226], [0.56, 1.968, -15.301], [-3.974, 6.614, -14.11], [-6.598, 8.835, -14.223], [-1.308, 4.119, -14.146], [-9.197, 12.071, -13.999], [0.858, 6.036, -13.764], [-7.166, 14.122, -13.621], [-4.338, 10.465, -13.289], [-2.159, 8.872, -13.307], [2.384, 3.646, -13.423], [0.467, 1.61, -12.799], [-4.013, 4.162, -12.109], [-4.105, 8.021, -11.476], [-7.983, 8.134, -11.419], [-0.018, 3.86, -11.442], [-8.126, 11.821, -11.288], [-2.005, 6.066, -10.693], [-8.118, 15.941, -11.098], [-6.026, 6.107, -10.573], [-6.133, 13.93, -10.568], [-2.216, 2.105, -10.709], [-6.031, 10.059, -10.522], [-10.004, 13.926, -10.294], [-1.984, 8.047, -8.601], [-2.039, 4.073, -8.607], [-5.999, 8.059, -8.482], [-6.01, 12.01, -8.455], [-10.084, 11.853, -8.399], [2.004, 4.144, -8.528], [-4.003, 4.035, -7.142], [-3.961, 8.019, -7.12], [-0.048, 4.055, -7.151], [-8.034, 11.997, -7.062], [-7.999, 8.01, -7.066], [3.944, 4.033, -7.03], [-8.011, 10.003, -5.634], [-8.032, 14.017, -5.647], [-4.002, 6.02, -5.678], [-3.998, 10.006, -5.659], [-0.006, 2.059, -5.667], [-0.007, 6.041, -5.684], [-2.004, 10.018, -4.25], [-6.011, 10.018, -4.25], [2.004, 6.011, -4.25], [-2.004, 6.011, -4.25], [-6.011, 14.025, -4.25], [2.004, 2.004, -4.25], [-6.011, 8.014, -2.834], [-6.011, 12.022, -2.834], [-2.004, 4.007, -2.834], [-2.004, 8.014, -2.834], [-10.018, 12.022, -2.834], [2.004, 4.007, -2.834], [0.0, 8.014, -1.417], [-4.007, 8.014, -1.417], [4.007, 4.007, -1.417], [0.0, 4.007, -1.417], [-4.007, 12.022, -1.417], [-8.014, 12.022, -1.417], [-4.007, 6.011, 0.0], [-4.007, 10.018, 0.0], [0.0, 2.004, 0.0], [0.0, 6.011, 0.0], [-8.014, 10.018, 0.0], [-8.014, 14.025, 0.0], [2.004, 6.011, 1.417], [-2.004, 6.011, 1.417], [-6.011, 14.025, 1.417], [2.004, 2.004, 1.417], [-2.004, 10.018, 1.417], [-6.011, 10.018, 1.417], [-2.004, 4.007, 2.834], [-2.004, 8.014, 2.834], [-10.018, 12.022, 2.834], [2.004, 4.007, 2.834], [-6.011, 8.014, 2.834], [-6.011, 12.022, 2.834], [4.007, 4.007, 4.25], [0.0, 4.007, 4.25], [-4.007, 12.022, 4.25], [-8.014, 12.022, 4.25], [0.0, 8.014, 4.25], [-4.007, 8.014, 4.25], [0.018, 1.979, 5.737], [0.07, 6.007, 5.68], [-8.1, 10.024, 5.68], [-8.091, 14.008, 5.687], [-3.878, 6.027, 5.607], [-3.943, 10.032, 5.663], [-6.02, 9.946, 6.883], [-10.035, 13.937, 7.238], [-6.168, 14.031, 7.113], [-1.978, 1.961, 7.198], [-5.817, 6.018, 6.97], [-1.911, 6.04, 7.103], [2.045, 3.931, 8.664], [-9.892, 11.877, 8.698], [-2.051, 4.062, 8.519], [-5.938, 8.045, 8.44], [-1.952, 8.106, 8.458], [-5.984, 11.956, 8.594], [-3.872, 9.916, 9.479], [-7.936, 9.839, 9.542], [-11.914, 11.98, 10.738], [-0.067, 4.083, 10.589], [-4.072, 4.271, 10.574], [1.807, 6.241, 11.493], [-1.788, 6.137, 11.602], [-3.948, 7.946, 12.079], [-5.811, 9.632, 11.62], [-7.838, 7.784, 11.637], [-10.126, 15.75, 13.054], [-6.693, 12.372, 11.481], [-1.943, 10.018, 12.013], [-9.623, 13.21, 12.699], [-0.363, 2.081, 13.71], [-0.102, 5.857, 13.93], [-4.302, 6.372, 14.595], [-8.014, 10.006, 13.424], [-4.232, 10.154, 14.155], [-2.504, 4.117, 14.68], [-6.249, 12.23, 14.31], [-7.325, 14.898, 13.894], [-6.426, 8.429, 15.328], [-2.36, 8.303, 15.522], [-0.601, 5.284, 16.867], [-9.108, 9.075, 16.72], [-11.446, 11.508, 17.516], [-1.403, 2.384, 17.015], [-3.976, 4.099, 17.251], [-6.549, 6.432, 17.346], [-8.816, 12.582, 15.742], [-10.347, 15.511, 15.986], [-8.016, 12.019, 18.999], [-10.364, 14.279, 19.159], [-0.9, 4.696, 19.54], [-3.038, 7.105, 18.424], [-5.693, 9.637, 18.16], [-10.97, 10.992, 20.744], [-13.576, 13.356, 20.421], [-4.144, 3.924, 20.774], [-5.927, 6.714, 20.419], [-8.62, 8.536, 19.926]]}}, {"contact_face": "(10-10)", "contact_strains_percent": [-0.6, -3.3], "area_angstrom2": 96.3, "formula": "Ho50Se57Zn48", "electron_barrier_eV": -0.02, "hole_barrier_eV": 2.31, "interface_energy_J_per_m2": -2.73, "rough_electron_barriers_at_the_semiconductors_upper_and_lower_faces_from_the_field_in_its_middle_eV": [0.31, -0.35], "depth_of_the_deepest_atom_whose_bonding_differs_from_the_bulks_angstrom": 5.6, "k_mesh": [4, 4, 1], "largest_force_eV_per_angstrom": 0.05, "relaxation_settled": true, "thickest_mixed_layer_angstrom": 6.1, "contact_atoms": 50, "contact_atoms_over_3.6_angstrom_from_the_semiconductors": 13, "structure_from_the_learned_potential": {"lattice_angstrom": [[4.007, 8.015, 0.0], [-8.015, 8.015, 0.0], [-0.484, -0.896, 40.738]], "species": ["Ho", "Ho", "Ho", "Ho", "Ho", "Se", "Zn", "Se", "Ho", "Ho", "Se", "Ho", "Ho", "Se", "Zn", "Ho", "Ho", "Zn", "Se", "Se", "Se", "Zn", "Ho", "Ho", "Ho", "Ho", "Zn", "Se", "Se", "Se", "Se", "Se", "Se", "Zn", "Zn", "Zn", "Zn", "Zn", "Zn", "Zn", "Se", "Se", "Se", "Se", "Se", "Se", "Zn", "Zn", "Zn", "Zn", "Zn", "Zn", "Se", "Se", "Se", "Se", "Se", "Se", "Zn", "Zn", "Zn", "Zn", "Zn", "Zn", "Se", "Se", "Se", "Se", "Se", "Se", "Zn", "Zn", "Zn", "Zn", "Zn", "Zn", "Se", "Se", "Se", "Se", "Se", "Se", "Zn", "Zn", "Zn", "Zn", "Zn", "Zn", "Se", "Se", "Se", "Se", "Se", "Se", "Zn", "Zn", "Zn", "Zn", "Zn", "Zn", "Se", "Se", "Se", "Se", "Se", "Se", "Zn", "Ho", "Ho", "Zn", "Zn", "Zn", "Zn", "Ho", "Ho", "Se", "Se", "Se", "Se", "Se", "Ho", "Ho", "Ho", "Ho", "Se", "Se", "Ho", "Ho", "Ho", "Ho", "Se", "Zn", "Ho", "Ho", "Ho", "Ho", "Ho", "Ho", "Ho", "Ho", "Ho", "Ho", "Ho", "Ho", "Ho", "Ho", "Ho", "Ho", "Ho", "Ho", "Ho", "Ho", "Ho", "Ho", "Ho"], "cartesian_positions_angstrom": [[0.025, 8.669, -17.524], [-1.798, 13.298, -17.482], [-2.665, 6.6, -16.555], [-1.022, 1.839, -15.784], [-5.803, 11.934, -15.196], [-1.478, 8.749, -14.997], [-1.02, 4.603, -14.916], [-3.031, 11.985, -14.71], [0.795, 7.054, -14.457], [-0.162, 11.378, -14.84], [-6.822, 9.619, -13.882], [-3.488, 14.787, -13.825], [-3.958, 9.235, -13.673], [-4.69, 6.492, -14.614], [0.357, 4.178, -12.674], [-2.289, 5.944, -12.68], [2.208, 9.923, -12.249], [-4.091, 12.089, -12.124], [0.041, 7.786, -11.766], [-0.071, 11.737, -11.991], [-4.055, 15.894, -11.246], [-3.9, 7.827, -11.203], [-6.097, 9.964, -10.95], [1.992, 5.955, -10.805], [-1.968, 13.92, -10.611], [-1.742, 9.837, -10.686], [-2.672, 6.175, -9.671], [-6.02, 11.906, -8.667], [-5.915, 8.049, -8.636], [-2.051, 3.96, -8.778], [-1.939, 11.912, -8.658], [1.944, 8.023, -8.52], [-1.988, 8.168, -8.394], [1.986, 5.952, -7.374], [-7.92, 8.127, -7.237], [-3.87, 11.865, -7.2], [-3.911, 4.014, -7.202], [-0.233, 3.888, -7.232], [-0.013, 8.143, -7.013], [-4.05, 8.04, -7.064], [-0.003, 2.006, -5.705], [0.02, 5.961, -5.756], [0.012, 10.107, -5.648], [-4.01, 5.996, -5.717], [-4.017, 10.024, -5.652], [-4.024, 14.005, -5.816], [-6.011, 6.011, -4.25], [-6.011, 10.018, -4.25], [2.004, 6.011, -4.25], [-2.004, 2.004, -4.25], [-2.004, 6.011, -4.25], [-2.004, 10.018, -4.25], [-6.011, 8.014, -2.834], [-6.011, 12.022, -2.834], [2.004, 8.014, -2.834], [-2.004, 4.007, -2.834], [-2.004, 8.014, -2.834], [-2.004, 12.022, -2.834], [-4.007, 4.007, -1.417], [-4.007, 8.014, -1.417], [-4.007, 12.022, -1.417], [-8.014, 8.014, -1.417], [0.0, 4.007, -1.417], [0.0, 8.014, -1.417], [-4.007, 6.011, 0.0], [-4.007, 10.018, 0.0], [-4.007, 14.025, 0.0], [0.0, 2.004, 0.0], [0.0, 6.011, 0.0], [0.0, 10.018, 0.0], [-2.004, 2.004, 1.417], [-2.004, 6.011, 1.417], [-2.004, 10.018, 1.417], [-6.011, 6.011, 1.417], [-6.011, 10.018, 1.417], [2.004, 6.011, 1.417], [-2.004, 4.007, 2.834], [-2.004, 8.014, 2.834], [-2.004, 12.022, 2.834], [-6.011, 8.014, 2.834], [-6.011, 12.022, 2.834], [2.004, 8.014, 2.834], [-8.014, 8.014, 4.25], [0.0, 4.007, 4.25], [0.0, 8.014, 4.25], [-4.007, 4.007, 4.25], [-4.007, 8.014, 4.25], [-4.007, 12.022, 4.25], [0.019, 2.014, 5.677], [0.023, 6.009, 5.684], [-0.061, 10.0, 5.676], [-3.895, 6.019, 5.673], [-4.052, 10.018, 5.713], [-4.068, 14.029, 5.684], [-5.986, 6.059, 6.852], [-2.019, 2.112, 6.991], [-2.071, 9.868, 7.094], [1.955, 5.958, 7.178], [-6.035, 10.079, 7.159], [-1.871, 5.949, 7.178], [-1.833, 12.072, 8.344], [2.011, 8.121, 8.409], [1.773, 4.002, 8.707], [-2.026, 3.942, 8.614], [-2.149, 7.884, 8.734], [-5.976, 7.936, 8.578], [-0.005, 9.06, 9.448], [-3.992, 5.693, 9.831], [-3.919, 12.533, 10.072], [-4.093, 15.467, 9.9], [-5.269, 9.58, 10.342], [-1.1, 11.0, 10.762], [-3.401, 10.207, 11.602], [-2.22, 2.611, 11.286], [-1.503, 8.225, 11.808], [-1.812, 5.464, 11.639], [0.525, 2.126, 12.409], [-5.228, 6.392, 12.927], [1.24, 7.822, 12.194], [-4.513, 12.367, 12.847], [-1.723, 11.576, 13.545], [-4.015, 15.302, 12.836], [0.781, 5.043, 12.52], [-4.942, 9.059, 13.883], [1.113, 10.963, 14.046], [-2.17, 8.708, 14.73], [-2.711, 5.862, 14.319], [-0.212, 2.682, 15.303], [0.74, 8.258, 14.996], [-5.246, 13.143, 15.486], [2.499, 2.429, 16.231], [-4.044, 15.889, 15.587], [-6.344, 8.611, 18.263], [-0.432, 5.688, 17.237], [-2.828, 10.678, 17.055], [2.583, 7.542, 17.97], [-3.407, 3.628, 16.729], [-3.305, 7.17, 17.667], [-0.178, 8.902, 18.923], [-2.014, 13.894, 16.238], [1.88, 3.905, 18.549], [-2.671, 9.894, 20.57], [-3.542, 13.438, 19.907], [2.764, 10.964, 19.316], [-4.966, 7.249, 21.265], [-5.737, 10.728, 21.686], [1.216, 6.305, 20.709], [-0.547, 12.408, 19.581], [-8.43, 8.528, 21.44], [-1.936, 6.15, 20.621], [-5.344, 13.817, 23.534], [0.565, 10.625, 22.202], [-2.387, 15.734, 24.209], [-0.426, 4.012, 22.955], [-3.557, 9.285, 23.756]]}, "structure_relaxed_in_r2scan": {"lattice_angstrom": [[4.007, 8.015, 0.0], [-8.015, 8.015, 0.0], [-0.489, -1.007, 40.239]], "species": ["Ho", "Ho", "Ho", "Ho", "Ho", "Se", "Zn", "Se", "Ho", "Ho", "Se", "Ho", "Ho", "Se", "Zn", "Ho", "Ho", "Zn", "Se", "Se", "Se", "Zn", "Ho", "Ho", "Ho", "Ho", "Zn", "Se", "Se", "Se", "Se", "Se", "Se", "Zn", "Zn", "Zn", "Zn", "Zn", "Zn", "Zn", "Se", "Se", "Se", "Se", "Se", "Se", "Zn", "Zn", "Zn", "Zn", "Zn", "Zn", "Se", "Se", "Se", "Se", "Se", "Se", "Zn", "Zn", "Zn", "Zn", "Zn", "Zn", "Se", "Se", "Se", "Se", "Se", "Se", "Zn", "Zn", "Zn", "Zn", "Zn", "Zn", "Se", "Se", "Se", "Se", "Se", "Se", "Zn", "Zn", "Zn", "Zn", "Zn", "Zn", "Se", "Se", "Se", "Se", "Se", "Se", "Zn", "Zn", "Zn", "Zn", "Zn", "Zn", "Se", "Se", "Se", "Se", "Se", "Se", "Zn", "Ho", "Ho", "Zn", "Zn", "Zn", "Zn", "Ho", "Ho", "Se", "Se", "Se", "Se", "Se", "Ho", "Ho", "Ho", "Ho", "Se", "Se", "Ho", "Ho", "Ho", "Ho", "Se", "Zn", "Ho", "Ho", "Ho", "Ho", "Ho", "Ho", "Ho", "Ho", "Ho", "Ho", "Ho", "Ho", "Ho", "Ho", "Ho", "Ho", "Ho", "Ho", "Ho", "Ho", "Ho", "Ho", "Ho"], "cartesian_positions_angstrom": [[0.018, 8.738, -17.337], [-1.82, 13.312, -17.262], [-2.667, 6.611, -16.464], [-0.987, 1.885, -15.854], [-5.745, 11.94, -15.119], [-1.467, 8.745, -14.854], [-1.022, 4.618, -14.888], [-2.975, 11.912, -14.474], [0.773, 6.968, -14.434], [-0.004, 11.404, -14.843], [-6.864, 9.591, -13.826], [-3.46, 14.716, -13.798], [-3.975, 9.204, -13.566], [-4.678, 6.47, -14.515], [0.278, 4.149, -12.699], [-2.239, 5.946, -12.599], [2.247, 9.875, -12.308], [-4.031, 11.951, -12.042], [0.105, 7.795, -11.739], [0.014, 11.719, -11.949], [-4.072, 15.813, -11.229], [-3.89, 7.844, -11.227], [-6.144, 9.891, -10.938], [1.98, 5.841, -10.946], [-1.928, 13.936, -10.576], [-1.727, 9.833, -10.766], [-2.892, 6.147, -9.624], [-6.017, 11.915, -8.661], [-5.96, 8.053, -8.589], [-2.035, 3.964, -8.735], [-1.94, 11.903, -8.637], [1.939, 8.018, -8.517], [-1.994, 8.157, -8.439], [1.984, 5.953, -7.419], [-7.956, 8.14, -7.231], [-3.888, 11.854, -7.226], [-3.92, 4.011, -7.208], [-0.214, 3.902, -7.222], [-0.032, 8.164, -7.058], [-4.038, 8.052, -7.103], [-0.0, 2.015, -5.674], [0.015, 5.985, -5.728], [0.007, 10.105, -5.627], [-4.01, 6.009, -5.701], [-4.015, 10.022, -5.644], [-4.026, 13.992, -5.781], [-6.011, 6.011, -4.25], [-6.011, 10.018, -4.25], [2.004, 6.011, -4.25], [-2.004, 2.004, -4.25], [-2.004, 6.011, -4.25], [-2.004, 10.018, -4.25], [-6.011, 8.014, -2.834], [-6.011, 12.022, -2.834], [2.004, 8.014, -2.834], [-2.004, 4.007, -2.834], [-2.004, 8.014, -2.834], [-2.004, 12.022, -2.834], [-4.007, 4.007, -1.417], [-4.007, 8.014, -1.417], [-4.007, 12.022, -1.417], [-8.014, 8.014, -1.417], [0.0, 4.007, -1.417], [0.0, 8.014, -1.417], [-4.007, 6.011, 0.0], [-4.007, 10.018, 0.0], [-4.007, 14.025, 0.0], [0.0, 2.004, 0.0], [0.0, 6.011, 0.0], [0.0, 10.018, 0.0], [-2.004, 2.004, 1.417], [-2.004, 6.011, 1.417], [-2.004, 10.018, 1.417], [-6.011, 6.011, 1.417], [-6.011, 10.018, 1.417], [2.004, 6.011, 1.417], [-2.004, 4.007, 2.834], [-2.004, 8.014, 2.834], [-2.004, 12.022, 2.834], [-6.011, 8.014, 2.834], [-6.011, 12.022, 2.834], [2.004, 8.014, 2.834], [-8.014, 8.014, 4.25], [0.0, 4.007, 4.25], [0.0, 8.014, 4.25], [-4.007, 4.007, 4.25], [-4.007, 8.014, 4.25], [-4.007, 12.022, 4.25], [0.012, 2.019, 5.659], [-0.027, 6.007, 5.688], [-0.068, 10.004, 5.671], [-3.914, 6.023, 5.67], [-4.024, 10.023, 5.703], [-4.063, 14.032, 5.664], [-5.996, 6.075, 6.908], [-2.025, 2.124, 7.034], [-2.06, 9.895, 7.165], [1.935, 5.981, 7.167], [-6.026, 10.082, 7.157], [-1.914, 5.918, 7.272], [-1.866, 12.124, 8.407], [2.096, 8.106, 8.414], [1.697, 4.018, 8.621], [-2.177, 3.92, 8.668], [-2.103, 7.913, 8.742], [-5.904, 7.998, 8.56], [0.082, 9.03, 9.433], [-4.144, 5.718, 10.156], [-4.048, 12.438, 10.028], [-3.972, 15.376, 9.893], [-5.419, 9.508, 10.556], [-1.107, 10.967, 10.783], [-3.402, 10.132, 11.557], [-2.288, 2.554, 11.425], [-1.4, 8.205, 11.782], [-1.735, 5.454, 11.582], [0.509, 2.077, 12.431], [-5.211, 6.28, 12.931], [1.316, 7.734, 12.156], [-4.486, 12.306, 12.852], [-1.64, 11.448, 13.519], [-3.982, 15.231, 12.824], [0.79, 4.989, 12.677], [-4.91, 8.958, 13.898], [1.181, 10.978, 14.101], [-2.191, 8.664, 14.703], [-2.66, 5.842, 14.251], [-0.234, 2.642, 15.432], [0.65, 8.312, 14.92], [-5.134, 13.206, 15.581], [2.533, 2.441, 16.163], [-3.817, 15.815, 15.516], [-6.268, 8.492, 18.09], [-0.37, 5.702, 17.09], [-2.812, 10.726, 16.98], [2.56, 7.789, 17.725], [-3.311, 3.726, 16.767], [-3.202, 7.216, 17.548], [-0.215, 9.053, 18.609], [-1.854, 13.84, 16.018], [1.766, 3.85, 18.512], [-2.686, 9.693, 20.4], [-3.65, 13.428, 19.667], [2.748, 10.929, 19.201], [-4.915, 7.175, 21.012], [-5.703, 10.543, 21.472], [1.195, 6.593, 20.316], [-0.622, 12.48, 19.476], [-8.289, 8.457, 21.148], [-1.895, 6.118, 20.352], [-5.357, 13.693, 23.022], [0.582, 10.534, 21.874], [-2.408, 15.582, 23.833], [-0.311, 4.065, 22.554], [-3.571, 9.174, 23.459]]}}], "notes_on_the_results": {"notes": ["in cells 1, 2 and 3 the two interfaces together are rich in the semiconductor's anions, as the search could choose among a face's endings and add atoms; a real contact with fewer to draw on could have another barrier", "the chemical potentials given are in the middle of the range that the two crystals allow; the search could add or remove atoms at those, as if from a reservoir, and the interface energy includes what that gained; had the two crystals been their only source, with pure elements left over, the same cells would give about −2.3 J/m², or less if those elements reacted in turn", "at electron barriers under 0.22 eV the Fermi level is inside r²SCAN's own conduction band, whose electrons may hold the barrier up", "in all of its cells the two crystals have mixed, so the interface isn't abrupt: the barrier there is that of the mixed layer found, and not of the contact's own crystal and face, and the interface energy includes the heat of that reaction, as far as this thin cell and short search let it go", "in cells 2 and 3 the thin contact has sheared, changed its structure or lost its order, as most atoms in its middle have left its crystal's sites, and the interface energy includes what that gained", "the calculated gap is 0.2 to 0.4 eV narrower than the measured one"]}, "run_times": ["structure search with the learned potential PET-MAD, 3 runs (94 to 155 atoms): 401 to 493 s each on 16 vCPUs (AMD EPYC, Intel Xeon).", "r²SCAN relaxation in our DFT code, 3 runs (94 to 155 atoms): 170 to 842 s each on 16 vCPUs (AMD EPYC, Intel Xeon).", "r²SCAN single point in our DFT code (94 atoms): 440 s on 16 vCPUs (AMD EPYC).", "r²SCAN single point in our DFT code, 2 runs (148 to 155 atoms): 214 to 233 s each on 60 vCPUs (AMD EPYC)."]}